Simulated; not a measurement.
{"fragment": "Cp", "formula": "C5H5", "covered_by": "N*, 4 in the cell, or 3.9 a nm²", "abbreviations": {"Cp": "cyclopentadienyl, C5H5"}, "face": "Ir(111)", "about": "Part of a network of reactions for the thermal atomic layer deposition of Ir on itself. The slab was cut from the crystal at rev-vdW-DF2's lattice (a = 3.859 Å), and is 11.1 Å thick, with its lowest 67% of atoms held. In rev-vdW-DF2's tests of this slab with Cl, CO and an adatom, a finer k-mesh than the energies' moved an energy of adsorption by up to 0.02 eV (1.0%), a wider cell (where the site was the same) by 0.05 eV (2.3%), and more held layers by 0.06 eV (2.9%), where the percentages are of those energies' mean size.", "method": "Plane-wave PAW DFT in our DFT code. rev-vdW-DF2 made the structures and vibrations, from starts that learned potentials proposed, and r²SCAN+rVV10, optB88-vdW and RPBE are single points on those structures. optB88-vdW is close kin to rev-vdW-DF2, so their agreement shows little. RPBE has no dispersion, so it binds large fragments too weakly, to the slab and to each other. A star marks what is adsorbed. Energies are electronic, with no zero-point energy unless they say so. PET-MAD ran with D3 dispersion. The slab is Ir96, with its lowest 64 atoms held, in a cell of 1.03 nm² by 27.5 Å, with a dipole correction. Its k-mesh is 2×2 shifted for structures and 3×3 shifted for energies, which are extrapolated from a Gaussian smearing of 0.2 eV. Each energy had a search for lower electronic states. rev-vdW-DF2's also tested for a magnet, and the other methods have spin only where it found one. In a bond or a structure the slab's atoms are marked (s) and the layer's (l), and z is from the slab's highest atom under the layer alone. Atoms count as bonded within 1.22 times the sum of their covalent radii plus 0.1 Å, and hollows of different stacking aren't told apart. Wavenumbers are with the slab held still, so by the reduced mass the stretch of a bond to one of its atoms is too low, by up to about half where that atom is much the lighter. The layer is held still too, so the stretch of a heavy atom's bond to one of its light atoms can be several times too low. The layer's copies are spectators, and whatever the equation names is added to them. Every structure has that same count, which stay whole on the slab but are arranged anew, and its energy is taken against the layer alone, as its own search arranged it, which needn't be the lowest way. What is added can squeeze the spectators into the rest of a small cell, which can cost more than on a wide face at this coverage. Only a metal atom that is added, bare or in a complex, may bond to spectators, and not if one of its ligands is their like. Any other bond to one counts as another species, and so as another step. Whether such a layer would form, or last at a process's temperature, isn't tested here.", "the_layer_alone_in_rev-vdW-DF2": {"copies_by_their_bonds": {"N to 3 Ir": 4}}, "known_errors": ["Against 9 binding energies of H, O and small molecules on Ru, Rh and Ir, derived from measurements, the mean absolute error was 0.33 eV (29% of the mean size) in rev-vdW-DF2, 0.49 (43%) in r²SCAN+rVV10, 0.33 (29%) in optB88-vdW and 0.29 (25%) in RPBE. In rev-vdW-DF2, all of them were too strong. RPBE's error is mostly that of NH₃ and two alkanes, which it binds too weakly or not at all. In rev-vdW-DF2, 7 differences between them of over 0.2 eV (0.61 on average) were 25% off, and 100% had the right sign. So rev-vdW-DF2 missed our pass mark (0.2 eV and 25%, with differences under 50% off and 85% right in sign). Trends between faces are barely tested. No measured case had a halogen, a precursor or a large ligand, or was on Mo or a compound.", "That check is of clean faces. Among spectators only two values were checked, water's binding among O on Ru and CO's barrier to burning among O on Rh (with 0.44 of a layer, against the measured 0.5), and the mean absolute error was 0.18 eV (20% of the mean size) in rev-vdW-DF2, 0.33 (37%) in r²SCAN+rVV10, 0.18 (21%) in optB88-vdW and 0.27 (30%) in RPBE. These are too few for a pass.", "A lower arrangement may exist. A fragment that is no step's reactant has seldom had such a start.", "Of 161 random states and tops on covered faces, a search twice as long from another seed found one lower by over 0.1 eV for 29 (18%), by 1.12 eV at most, and only a higher one for 25. It found one for 1 of the 2 that had none.", "In 14 random cases with no spin in the narrower cells, VASP's r²SCAN+rVV10 gave the saddles' heights over their two ends within 0.008 eV of this program's on average (1.0% of their mean size), and 0.04 eV at worst."], "search": "The learned potential PET-MAD relaxed 72 starts, and then 32 changes to the lowest. Some were set aside, as it bonded to a spectator (6 starts); it broke up (1 start). Another learned potential relaxed the lowest again. DFT relaxed 5 of the proposed structures.", "reaction": "5 CH4(g) → (Cp)* + 7.5 H2(g)", "its_energy_eV": {"covered": {"rev-vdW-DF2": 4.09, "r²SCAN+rVV10": 4.5, "optB88-vdW": 4.21, "RPBE": 6.16, "range": "2.07 eV, 44% of their mean size (0.41 eV without RPBE)", "signs": "agree"}, "clean": {"rev-vdW-DF2": 3.66, "r²SCAN+rVV10": 4.05, "optB88-vdW": 3.8, "RPBE": 5.62}}, "rise_from_the_clean_face_eV": {"rev-vdW-DF2": 0.42, "r²SCAN+rVV10": 0.45, "optB88-vdW": 0.41, "RPBE": 0.54, "range": "0.13 eV, 29% of their mean size (0.04 eV without RPBE)", "signs": "agree"}, "in_rev-vdW-DF2": {"bonded": "C to 1 Ir (×5)", "bonded_on_the_clean_face": "C to 1 Ir (×5)", "bonds_to_the_slab_Å": {"C1–Ir(s)": [2.25], "C3–Ir(s)": [2.19], "C5–Ir(s)": [2.22], "C7–Ir(s)": [2.23], "C9–Ir(s)": [2.14]}, "own_bonds_Å": {"C1–C3": 1.43, "C3–C5": 1.49, "C5–C7": 1.43, "C1–C9": 1.49, "C7–C9": 1.49}, "bader_charge_e": 0.02, "bader_charges_e": {"C1": -0.08, "C3": -0.08, "C5": -0.08, "C7": -0.08, "C9": -0.09}, "work_function_eV": {"the_layer_alone": 5.93, "with_it": 4.89}, "wavenumbers_cm-1": "158 169 174 341 382 399 582 619 759 762 840 844 858 912 923 937 955 967 1037 1053 1225 1246 1297 1337 1372 3034 3096 3102 3109 3114", "to_the_nearest_spectators_Å": ["H8–N(l) 2.43", "H4–N(l) 2.49", "C1–N(l) 3.47"], "structure_Å": "C1 0.00 0.00 2.14; H2 0.95 -0.39 2.50; C3 -0.37 1.38 2.19; H4 0.24 2.17 2.60; C5 -1.86 1.44 2.19; H6 -2.40 2.29 2.62; C7 -2.36 0.11 2.14; H8 -3.34 -0.19 2.51; C9 -1.22 -0.85 2.03; H10 -1.25 -1.78 2.62; Ir(s) 0.20 0.96 0.11; Ir(s) -2.54 1.03 0.12; Ir(s) -1.23 -1.37 -0.05; N(l) -5.27 -0.69 1.13; N(l) 0.17 4.15 1.10; N(l) 1.52 -2.95 1.10"}, "run_times": ["a search for a fragment's layers with the learned potential PET-MAD (116 atoms): 1,474 s on 16 vCPUs (AMD EPYC).", "anneals by molecular dynamics, and relaxations with a learned potential, and not DFT (100 atoms): 90 s on one shared H100.", "relaxations with a learned potential, and not DFT, 2 runs (100 to 110 atoms): 1 s each on one shared H100.", "rev-vdW-DF2 relaxation of a slab in our DFT code, 10 runs (100 to 110 atoms): 60 to 290 s each on 16 vCPUs (AMD EPYC, Intel Xeon).", "rev-vdW-DF2 single point on a slab in our DFT code, with a search for lower electronic states, 3 runs (100 to 110 atoms): 98 to 580 s each on 16 vCPUs (AMD EPYC, Intel Xeon).", "a search for a fragment's poses with the learned potential PET-MAD (106 atoms): 569 s on 16 vCPUs (AMD EPYC).", "a search for a fragment's poses among spectators with the learned potential PET-MAD (110 atoms): 331 s on 16 vCPUs (AMD EPYC).", "r²SCAN+rVV10 single point on a slab in our DFT code, with a search for lower electronic states, 2 runs (100 to 110 atoms): 194 to 328 s each on 16 vCPUs (AMD EPYC).", "optB88-vdW single point on a slab in our DFT code, with a search for lower electronic states, 2 runs (100 to 110 atoms): 56 to 98 s each on 16 vCPUs (AMD EPYC).", "RPBE single point on a slab in our DFT code, with a search for lower electronic states, 2 runs (100 to 110 atoms): 61 to 62 s each on 16 vCPUs (AMD EPYC).", "rev-vdW-DF2 force constants of an adsorbate by finite differences in our DFT code, 2 runs (110 atoms): 827 to 1,260 s each on 16 vCPUs (AMD EPYC, Intel Xeon)."]}